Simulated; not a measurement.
{"title": "A matched pair for the selective deposition of Co: CoCp(CO)₂, with aniline as the inhibitor, on Cu(111) and on SiO₂", "precursor": "CoCp(CO)₂ [dicarbonyl(cyclopentadienyl)cobalt]", "inhibitor": "aniline", "co-reactant": "H₂ [hydrogen]", "series": ["Selective deposition: each precursor, after aniline, on two surfaces. The first is bare Cu(111), and the second is amorphous SiO₂ with 4.1 OH per nm²", "Selective deposition: CoCp(CO)₂ [dicarbonyl(cyclopentadienyl)cobalt], after each inhibitor, on two surfaces. The first is bare Cu(111), and the second is amorphous SiO₂ with 4.1 OH per nm²"], "method": "Plane-wave PAW DFT, on periodic slabs. Learned potentials quenched any glass and proposed the poses and paths, and r²SCAN+rVV10 refined the lowest, so it gives the structures, bond lengths and charges. The other functionals' energies are single points on those structures, with hybrids only where the slab has a gap. A lower pose or path may exist, and only a few sorts of first reaction were searched. On a layer those were up to three sorts at what is left of the surface, and one attack on the inhibitor.", "known_errors": "Such calculations failed our test of whether they predict a measured selectivity. A kinetic rule, which we fixed beforehand, turned their energies into a call of growth on one surface, on the other, or with no selectivity. It was right for 22 of 50 published cases (44%), where always saying “no selectivity” is right for 25. Of the 25 selective cases it got 6 and had 3 backwards, and it called 9 of the other 25 selective. Where all the functionals agreed it was right for 19 of 38. On 24 further cases it got 11, as does that same guess. This tests the slabs, the energies and that rule together, and says nothing of any one energy's accuracy. The simpler comparisons of rates that are given here weren't tested themselves, and neither they nor the methods' agreement should be read as a forecast of whether or where a film grows. Each surface is one small, ideal patch, which is taken to stay as it is. A rate is that of the most reactive site that was found, however scarce, so a face with few such sites can seem as reactive as one with many. Steps, grain boundaries, dirt, later reactions, the precursor's decomposition in the gas and the growth of nuclei are left out, so a ratio of first steps' rates isn't a film's selectivity. This method's transition states missed our check against measurements: r²SCAN+rVV10 put 18 of 19, mostly of small molecules on silicon and metals, lower against the gas than experiments do, and was off by 0.38 eV on average (76% of their mean size, or 3.7 decades in a rate at 250 °C), and rev-vdW-DF2 by 0.30 eV (59%). A second check judged r²SCAN+rVV10's mean errors by pass marks that we fixed beforehand. Its measurements are mostly of small molecules, and its desorptions mostly of weakly bound ones, near 200 K. The 55 free-energy barriers to desorption from metals were 22% off, mostly too high, which passes, but is no better than guessing one value for all (rev-vdW-DF2 was 30% off, mostly too low, and misses). Without Au and Ag r²SCAN+rVV10's error is 32%, which would miss. The 31 on bare oxides and graphite were 18% off, which passes (rev-vdW-DF2 was 29% off, and misses). The 20 prefactors of desorption were 1.5 decades off, mostly too high, which only just passes, but is no better than guessing one value for all. The 16 free-energy barriers to a first reaction on metals were 26% off, mostly too low, which misses (rev-vdW-DF2 was 26% off, mostly too low, and misses). The 14 free-energy barriers to a layer's decomposition on metals were 51% off, mostly too high, which misses, and is no better than guessing one value for all (rev-vdW-DF2 was 50% off, and misses). The worst was four times too high, in a perfect layer that left its fragments no free site, and 3 more layers gave no value. The 10 chances that a precursor reacts at a collision were 4.2 decades off, too high in 8, which misses, and is no better than guessing one value for all (rev-vdW-DF2 was 4.0 decades off, too high in 8, and misses). About half of those references are our estimates from the dose that saturates a face, whereas the calculation is for its best site. The 12 chances that H₂ or CH₄ reacts at a collision with a metal were 1.6 decades off, too high in 12, which passes (rev-vdW-DF2 was 1.0 decades off, too high in 10, and passes). The 43 full layers' densities were 27% off, which misses. On metals the outcome was right for 42 of 43 molecules that react on heating, and 18 of 27 that leave whole, which misses. Another 5 of its slowest cases hadn't ended. No rate was checked for a precursor of Mo, Ru or Hf, on a native oxide, or for any precursor on a layer. The SiO₂ slab isn't in its lowest form. The values here count from the slab as it was prepared, unless they say otherwise.", "definitions": "Energies are electronic ones, in eV, with no zero-point term. A binding energy, a top and a reaction energy count from the surface and the molecule apart, and are negative where they lie lower. A reaction's top is its highest saddle, or what stands in for one, and its products may lie higher still. Its barrier is that top above the whole molecule's bound state, as it's given. No barrier was searched between that state and the gas or a path's start, so the desorption barrier is taken as the binding's size. A reaction's values are those of the site where its path was followed, and its product may lie lower at another. A table of the fastest reaction's rates takes each method's own fastest at each temperature. But on a layer each reaction's way in from the gas was followed too, and gives the top where it's the harder step. A layer's loss counts from the intact layer, with any co-reactant apart. It's that of one of the better-held molecules, so a weaker one may go sooner, and the last ones later. A method that has no value for it is given r²SCAN+rVV10's in the fates. Those and the uptakes are a freshly dosed layer's, before any co-reactant. A star marks what is bound to the surface, and ·H a molecule or ligand that has taken up a hydrogen.", "rates": {"about": "Rates are by transition-state theory, from each named method's energies on r²SCAN+rVV10's structures, with a value for each temperature. The spread is the range of the methods' logarithms. rev-vdW-DF2 and optB88-vdW are close kin, so their agreement shows little. Gases are ideal, with their translation, rigid rotation, symmetry number and spin. Calculated vibrations are r²SCAN+rVV10's harmonic ones, of the whole molecule and of the surface's light atoms that it engages. A small imaginary one counts as real, and any under 50 cm⁻¹ is raised to that. Estimated vibrations come from a rule of ours, which turns a gas's rigid motions into soft vibrations and is fitted to calculated ones, so their prefactors are only typical ones. On 919 calculated states, most of them outside that fit, it misses the free energy's thermal part by 12% on average (about 13-fold in a rate at 280 °C), and by far more with bulky ligands, so it's shifted to match a like calculated state where there is one. For a bulky precursor that is bonded or reacting on an insulator's layer, that shift instead comes from fits of ours to how tightly its structure is held, made on about 4,000 calculated states. With each face left out in turn, they miss those states' thermal part by 5% on average (about threefold in a rate at 250 °C). They're less sure in the most crowded states, and at a top that is no saddle. On a conductor's layer the same fits are used, and are less sure, since they were made on insulators. They're corrected there by half of their mean miss on the clean face, for that precursor or else for others. Every site is taken to cover 0.2 nm², to match the calculated one, to ignore its neighbours and to trap each molecule that strikes it while it's empty. Desorption follows from that by detailed balance. “At once” marks a constant over kT/h, about 10¹³ s⁻¹, where this theory fails and no spread is given. A reaction's rate is how fast an unreacted site is converted for good, if that were its only reaction. A product can fall back until its by-product leaves, or until a further step uses it up, which is assumed to take a second. Only the time that a site spends unreacted is counted, so a rate can exceed that step's. A layer's group that leaves as a molecule counts as lost only once it's in the gas. An H atom that splits off an arriving molecule on a metal is assumed not to return. The rate includes the wait for a molecule, so it can't exceed the collisions, and methods that all reach that limit may still differ on the barrier. Tunnelling, other conformers and a weakly bound molecule's free gliding are left out, so the spread isn't the whole error. These are single steps on an ideal face, and not rates of growth.", "celsius": [150, 250, 350], "pressures_Pa": {"inhibitor": 100, "co-reactant": 100}}, "surfaces": {"Cu(111)": {"is": "bare Cu(111)", "work_function_eV": {"r²SCAN+rVV10": 4.93}}, "SiO₂": {"is": "amorphous SiO₂ with 4.1 OH per nm²", "note": "This is one patch of 1.5 nm² of one glass, whose sites differ from each other and from other patches'. It has strained small rings, and hollows about 5 Å deep.", "slab's_band_edges_from_the_vacuum_eV": {"r²SCAN+rVV10": {"highest_filled": -8.15, "lowest_empty": -1.93}, "HSE06-D3(BJ)": {"highest_filled": -9.09, "lowest_empty": -1.75}}}}, "precursor_on_the_clean_surfaces": {"SiO₂": {"cell": "1.45 nm², 101 atoms before the gas, 1×1 k-points and 540 eV", "whole_molecule": {"held_by": "1 hydrogen bond between its O and the face's H", "shortest_distances_Å": {"its O to the face's H": 2.02}, "bader_charge_of_the_bound_molecule_e": 0.07, "binding_energy_eV": {"r²SCAN+rVV10": -0.98, "rev-vdW-DF2": -0.83, "optB88-vdW": -1.13, "HSE06-D3(BJ)": -0.95, "ωB97M-V": -1.0, "spread": "0.30 eV (31%)"}, "vibrations": "calculated", "desorption": {"log10_prefactor_per_second_at_250_C": 17.5, "log10_rate_constant_per_second": {"r²SCAN+rVV10": [7.2, 9.2, 10.5], "rev-vdW-DF2": [9.1, 11.8], "optB88-vdW": [5.5, 7.8, 9.3], "HSE06-D3(BJ)": [7.6, 9.5, 10.8], "ωB97M-V": [7.0, 9.1, 10.4]}}}, "fastest_reaction_by_r²SCAN+rVV10_at_250_C": {"equation": "O–H* + CoCp(CO)₂ → O–Co(CO)₂* + CpH", "doubts": ["Some of these results are doubtful; see the notes after them."], "sort": "exchange of its C₅H₅ with the face's O–H", "lengths_at_its_top_Å": {"O–H, parting": 3.62, "H–C, forming": 1.1, "Co–O, forming": 2.19}, "vibrations": "calculated", "log10_prefactor_per_second_at_250_C": 13.1, "notes_on_the_results": {"doubts": ["Another proposed path, which might be lower, came to nothing in DFT."]}}, "other_reactions": [{"equation": "CoCp(CO)₂ → Co(C₅H₅)(CO)* + CO"}]}}, "inhibitor_on_the_clean_surfaces": {"Cu(111)": {"cell": "0.88 nm², 64 atoms before the gas, 4×4 k-points and 510 eV", "whole_molecule": {"held_by": "1 bond between its N and the face's Cu", "shortest_distances_Å": {"its N to the face's Cu": 2.21}, "bader_charge_of_the_bound_molecule_e": 0.06, "binding_energy_eV": {"r²SCAN+rVV10": -1.18, "rev-vdW-DF2": -0.86, "optB88-vdW": -0.96, "spread": "0.32 eV (27%)"}, "vibrations": "calculated", "desorption": {"log10_rate_constant_per_second": {"r²SCAN+rVV10": [4.3, 6.8, 8.4], "rev-vdW-DF2": [8.1, 9.8, 11.0], "optB88-vdW": [6.9, 8.9, 10.2], "spread": [3.8, 3.0, 2.6]}}}, "fastest_reaction_by_r²SCAN+rVV10_at_250_C": {"equation": "aniline → NHPh* + H*, by N–H scission", "doubts": ["Some of these results are doubtful; see the notes after them."], "sort": "scission of its N–H bond", "lengths_at_its_top_Å": {"N–H, parting": 1.62}, "bader_charge_of_the_gas's_atoms_at_its_end_e": -0.78, "reaction_energy_eV": {"r²SCAN+rVV10": -0.78, "rev-vdW-DF2": -0.26, "optB88-vdW": -0.29, "spread": "0.52 eV (67%)"}, "vibrations": "calculated", "log10_prefactor_per_second_at_250_C": 12.5, "notes_on_the_results": {"doubts": ["By r²SCAN+rVV10 at 250 °C its H could return within a second, so its rate holds only if that H is carried off.", "Its reaction energy is that of a lower form of the product, to which no way was calculated."]}}, "other_reactions": [{"equation": "aniline → C₆H₆N* + H*, by C–H scission", "r²SCAN+rVV10": {"reaction_energy_eV": -0.48}}]}, "SiO₂": {"cell": "1.45 nm², 101 atoms before the gas, 1×1 k-points and 540 eV", "whole_molecule": {"held_by": "1 hydrogen bond between its N and the face's H", "shortest_distances_Å": {"its N to the face's H": 1.73}, "bader_charge_of_the_bound_molecule_e": 0.11, "binding_energy_eV": {"r²SCAN+rVV10": -1.13, "rev-vdW-DF2": -1.03, "optB88-vdW": -1.3, "HSE06-D3(BJ)": -1.16, "ωB97M-V": -1.17, "spread": "0.27 eV (24%)"}, "vibrations": "calculated", "desorption": {"log10_prefactor_per_second_at_250_C": 17.4, "log10_rate_constant_per_second": {"r²SCAN+rVV10": [5.1, 7.5, 9.0], "rev-vdW-DF2": [6.3, 8.5, 9.9], "optB88-vdW": [3.1, 5.8, 7.7], "HSE06-D3(BJ)": [4.7, 7.2, 8.8], "ωB97M-V": [4.7, 7.1, 8.7], "spread": [3.2, 2.7, 2.2]}}}, "fastest_reaction_by_r²SCAN+rVV10_at_250_C": {"equation": "OH* + aniline → NHPh* + H₂O", "doubts": ["Some of these results are doubtful; see the notes after them."], "sort": "condensation of its N–H with the face's O–H group", "lengths_at_its_top_Å": {"N–H, parting": 1.34, "O–H, parting": 1.34, "Si–N, forming": 1.85, "H–O, forming": 1.18}, "desorption_barrier_of_the_by_product_eV": {"r²SCAN+rVV10": 0.5, "rev-vdW-DF2": 0.38, "optB88-vdW": 0.46, "HSE06-D3(BJ)": 0.39, "ωB97M-V": 0.47, "spread": "0.12 eV (24%)"}, "vibrations": "calculated", "log10_prefactor_per_second_at_250_C": 11.8, "notes_on_the_results": {"doubts": ["An approximate top stands in for its transition state, so its rate is rough.", "Its top is a saddle that a separate search of ours found, and wasn't converged again here."]}}, "other_reactions": [{"equation": "aniline → NHPh* + H*, by N–H scission, opening one of the face's Si–O bonds", "r²SCAN+rVV10": {"reaction_energy_eV": -0.46}, "notes_on_the_results": {"doubts": ["At 250 °C its product mostly falls back."]}}]}}, "inhibitor_layers": {"Cu(111)": {"form": "a layer of C₆H₆N from aniline, held by N–Cu bonds (aniline → C₆H₆N* + ½ H₂)", "height_Å": 6.4, "bonds_to_the_face": {"N–Cu": {"for_each_molecule": 2.0, "mean_Å": 2.04}}, "share_of_the_face_hidden_from_above": 1.0, "widest_opening_from_above_Å": 0.1, "widest_opening_with_one_missing_Å": 1.8, "energy_of_adding_the_first_eV": {"r²SCAN+rVV10": -0.46, "rev-vdW-DF2": -0.1, "optB88-vdW": -0.18, "spread": "0.36 eV (78%)"}, "notes_on_the_results": {"doubts": ["At 200 °C, with the inhibitor at 100 Pa and what it gives off at 0.1 Pa, this layer's free energy is about 1.2 eV a cell above that of the clean face, by r²SCAN+rVV10 and a lone molecule's thermal terms. So it would fill only with more of the inhibitor, or less of that gas."]}}, "SiO₂": {"form": "a layer of C₆H₆N from aniline, held by N–Si bonds, in place of some of the face's OH (aniline + OH* → C₆H₆N* + H₂O)", "molecules_in_the_cell": 5, "molecules_per_nm2": 3.4, "height_Å": 3.9, "bonds_to_the_face": {"N–Si": {"mean_Å": 1.7}}, "hydrogen_bonds": {"the face's O–H to its N": {"for_each_molecule": 0.2, "mean_Å": 1.78}, "its N–H to the face's O": {"for_each_molecule": 0.2, "mean_Å": 2.17}}, "share_of_the_face_hidden_from_above": 0.81, "widest_opening_from_above_Å": 3.2, "widest_opening_with_one_missing_Å": 4.3, "energy_of_adding_the_first_eV": {"r²SCAN+rVV10": 0.11, "rev-vdW-DF2": 0.12, "optB88-vdW": -0.07, "HSE06-D3(BJ)": -0.05, "ωB97M-V": 0.0, "spread": "0.19 eV (173%)"}, "notes_on_the_results": {"doubts": ["By r²SCAN+rVV10 this form wouldn't be taken up in 100 s at 100 Pa and then stay for a second, between 100 and 300 °C, so the layer may not form.", "At 200 °C, with the inhibitor at 100 Pa and what it gives off at 0.1 Pa, this layer's free energy is about 0.4 eV a cell above that of a layer of 1 molecule, by r²SCAN+rVV10 and a lone molecule's thermal terms. So it would fill only with more of the inhibitor, or less of that gas."]}}}, "precursor_on_a_full_layer": {"Cu(111)": {"note": "These take the layer as given, though r²SCAN+rVV10 doesn't show it to stay at 350 °C.", "cell": "1.48 nm², with 212 atoms in the slab and its layer, 2×2 k-points and a cutoff of 540 eV", "not_searched": ["The clean face's reaction CoCp(CO)₂ → C₇H₄CoO₂* + H*, by C–H scission wasn't searched here."], "whole_molecule": {"held_by": "no bond or hydrogen bond, going by distances", "shortest_distances_Å": {"its Co to an inhibitor's H": 3.01}, "height_of_its_Co_above_the_undisturbed_layer's_highest_heavy_atom_Å": 3.4, "bader_charge_of_the_bound_molecule_e": 0.0, "binding_energy_eV": {"r²SCAN+rVV10": -0.42, "rev-vdW-DF2": -0.36, "optB88-vdW": -0.53, "spread": "0.17 eV (40%)"}, "vibrations": "estimated", "desorption": {"log10_rate_constant_per_second": {"r²SCAN+rVV10": ["at once", "at once", "at once"], "rev-vdW-DF2": ["at once", "at once", "at once"], "optB88-vdW": [12.2, "at once", "at once"]}}}}, "SiO₂": "It wasn't calculated, since this layer isn't shown to stay at any of these temperatures, by any of the methods."}, "precursor_on_a_layer_with_one_molecule_missing": {"Cu(111)": {"note": "These take the layer as given, though r²SCAN+rVV10 doesn't show it to stay at 350 °C.", "cell": "1.48 nm², with 199 atoms in the slab and its layer, 2×2 k-points and a cutoff of 540 eV", "not_searched": ["The clean face's reaction CoCp(CO)₂ → C₇H₄CoO₂* + H*, by C–H scission wasn't searched here."], "whole_molecule": {"held_by": "no bond or hydrogen bond, going by distances", "shortest_distances_Å": {"its H to an inhibitor's C": 2.67}, "height_of_its_Co_above_the_undisturbed_layer's_highest_heavy_atom_Å": 3.1, "bader_charge_of_the_bound_molecule_e": -0.01, "binding_energy_eV": {"r²SCAN+rVV10": -0.45, "rev-vdW-DF2": -0.4}, "vibrations": "estimated", "desorption": {"log10_rate_constant_per_second": {"r²SCAN+rVV10": ["at once", "at once", "at once"], "rev-vdW-DF2": ["at once", "at once", "at once"], "optB88-vdW": [11.5, 12.6, "at once"]}}}}, "SiO₂": "It wasn't calculated, since this layer isn't shown to stay at any of these temperatures, by any of the methods."}, "comparison": {"about": "These are calculated steps on ideal slabs, and no forecast of whether or where a film grows, even where the methods agree. A rule that we built on such steps called 22 of 50 published cases of selective deposition rightly (44%), where always saying “no selectivity” gets 25. What follows comes from the same states as the rates above. The precursor's uptake is how often an empty site gains it for at least a second. Where the bound molecule stays that long, every collision is assumed to count, less any that a calculated saddle before that state turns back. Otherwise it's the collisions times the chance of its likeliest reaction that leaves its central atom there. It has a range where a product can fall back or carry that atom off, or where the whole molecule, if it ignored its neighbours, would fill most sites but leaves within a second, as the further step that uses that state up takes a second or no time. Where r²SCAN+rVV10 has a by-product leave within that second, its calculated exit is the further step, and gives no range. By our own criterion the inhibitor stays where a lone molecule takes the layer's form within 100 s at 100 Pa, and then can't return to the gas within a second. A form that loses an H to a metal, or an acidic one to a bare metallic nitride's N or a metal's adsorbed O (whose hop to the metal is assumed), stays instead unless it's over 0.2 eV uphill in free energy, with that H adsorbed or gone as H₂ at 0.1 Pa, and always where we lack the H's energy. The layer is then taken to be complete, unless heat removes one of its molecules, or takes one over the top of a scission on a metal (other than a β hydrogen's), within a second, which may only thin it, and the precursor then has no rate. Nor has it where a form that wouldn't last crosses such a top, or loses one of two fragments other than H, sooner than it returns to the gas. Otherwise, where no form stays the surface is taken to be clean, though a few molecules may still break there, and where only another form does, whose layer wasn't calculated, the precursor has no rate. A layer is full by our own cut-off on what a further molecule gains, and a missing molecule's site is as it was before the inhibitor came. Further bonds, cross-links and reactions of a molecule's leftover ligands are left out, and only a few sorts of loss were searched. A form that has given off a by-product is assumed not to return, though on a hydroxylated oxide it might, by taking a neighbouring OH's proton.", "the_inhibitor's_fate": {"Cu(111)": {"note": "These leave out its decomposition, which has no calculated rate.", "r²SCAN+rVV10": ["stays but may not fill its layer", "stays only if its by-product can't return", "doesn't stay"], "rev-vdW-DF2": ["doesn't stay", "doesn't stay", "doesn't stay"], "optB88-vdW": ["doesn't stay", "doesn't stay", "doesn't stay"]}, "SiO₂": {"r²SCAN+rVV10": ["reacts too slowly to stay", "reacts too slowly to stay", "reacts too slowly to stay"], "rev-vdW-DF2": ["reacts too slowly to stay", "reacts too slowly to stay", "reacts too slowly to stay"], "optB88-vdW": ["reacts too slowly to stay", "reacts too slowly to stay", "reacts too slowly to stay"], "HSE06-D3(BJ)": ["reacts too slowly to stay", "reacts too slowly to stay", "reacts too slowly to stay"], "ωB97M-V": ["reacts too slowly to stay", "reacts too slowly to stay", "reacts too slowly to stay"]}}, "log10_of_the_precursor's_uptake_on_Cu(111)_over_that_on_SiO₂": {"without the inhibitor": {"r²SCAN+rVV10": ["12.7 to 15.4", "10.7 to 13.6"], "rev-vdW-DF2": ["13.2 to 18.4", "8.3 to 15.7", "7.0 to 13.5"], "optB88-vdW": ["9.2 to 14.1", "4.9 to 12.2", "3.6 to 10.7"]}}, "at_250_C": {"the inhibitor": "By r²SCAN+rVV10, on Cu(111) the inhibitor stays only if its by-product can't return, and on SiO₂ it reacts too slowly to stay. On Cu(111) the layer's form lasts only if the H that it loses is carried off. On Cu(111) the full layer's free energy is about 1.7 eV a cell above that of the clean face, with its by-product at 0.1 Pa, so it may not fill. On Cu(111) no rate is given for the layer's loss by heat or H₂. On SiO₂ the inhibitor would react in about 10^4.9 s, so a longer dose or a slightly lower barrier would leave some of it. On SiO₂ the inhibitor's own barrier is rough, as its top is no saddle. By rev-vdW-DF2 and optB88-vdW, on Cu(111) it doesn't stay.", "without the inhibitor": "By r²SCAN+rVV10, on Cu(111) the precursor is taken up by reacting (CoCp(CO)₂ → C₇H₄CoO₂* + H*, by C–H scission), at about 10^2 s⁻¹, or at about 10^4 s⁻¹ if the product of another path (CoCp(CO)₂ → Co(C₅H₅)(CO)* + CO*), which can fall back, is used up at once. On Cu(111) that holds only if the H that it loses doesn't return. On SiO₂ the precursor is taken up by reacting (O–H* + CoCp(CO)₂ → O–Co(CO)₂* + CpH), at under 10^-10 s⁻¹. On SiO₂ that reaction may have an easier way than the one that is given, so the rate may be too low. Its calculated uptake is at least tenfold faster on Cu(111) by all 3 methods."}}, "run_times": {"about": "Measured hours of all the calculations that this pair draws on, most of which other records share. A card is a GPU.", "programs": ["dft", "dft", "PET-MAD-S 1.6.0", "dft-python", "simple-dftd3 1.7"], "r²SCAN+rVV10": {"core_hours": 2487.57}, "rev-vdW-DF2": {"core_hours": 244.24}, "optB88-vdW": {"core_hours": 261.28}, "HSE06-D3(BJ)": {"core_hours": 23.96, "card_hours": 0.13}, "ωB97M-V": {"core_hours": 180.38, "card_hours": 0.25}, "searches, and other runs": {"core_hours": 874.58, "card_hours": 0.31}}}